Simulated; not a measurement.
{"formula": "AcO(NO3)", "space_group": "Pmmn", "property": "orbital make-up of the electronic states", "method": {"name": "r²SCAN, with Löwdin's projections of the states", "program": "our DFT code", "known_error": "In our tests on 61 crystals, our DFT code and VASP agreed within 0.05 eV on a centre and 1 point on a share nine times in ten, but another choice of orbitals often changes a share by 10 to 60% of itself, and typically moves a centre by 0.1 eV, or by 0.3 for an early metal's d and 0.7 for a metal's p."}, "notes": ["Our DFT code projects the states on free atoms' orbitals, made orthogonal by Löwdin's method, and our own script averages over energy, so counts and shares are approximate.", "A shell's centre is the mean energy of the middle 80% of its filled states, over all its element's atoms, and its marks are the means around their 10% and 90% points. Its count includes its share of the bonds, so a formally empty shell has one too.", "What a shell has below the lowest energy that is counted, as in the 2s bands of N, O and F, is left out, so its count can be short.", "Energies are from the valence-band top, and states are counted down to −12 eV. A shell may have gaps between its marks, so its centre is a mean and needn't be a level. Weight in a distant band can pull a mark far out, and the centre too.", "The shares of the highest filled and the lowest empty state are means over any states that are degenerate with them. Those within 0.3 eV can differ, since a flatter band nearby can outweigh that state.", "The rest of the states lies in shells that aren't named, such as most elements' outer s, or in no orbital, as between the atoms. Most metals' empty p shells aren't projected on, so their neighbours' counts and shares take in part of that weight.", "The d shell of Ac is wide enough to take in part of the neighbours' states, so its weight in the filled states can be too high.", "The f shell of Ac is empty in the free atom, so its count is mixed in from other states, and its weight in the filled states depends much on the projection.", "r²SCAN puts the empty f levels of Ac too low, so their share of the lowest empty states can be too high.", "The values leave out spin–orbit coupling.", "The remaining notes are on the crystal's structure and ground state.", "The gap in r²SCAN is typically 20 to 30% too narrow, by our tests."], "values": {"filled_shells": {"Ac 6d": {"electrons_per_atom": 1.1, "centre_eV": -2.31, "lower_mark_eV": -8.9, "upper_mark_eV": -0.5}, "Ac 5f": {"electrons_per_atom": 0.4, "centre_eV": -1.89, "lower_mark_eV": -8.7, "upper_mark_eV": -0.2}, "N 2p": {"electrons_per_atom": 1.8, "centre_eV": -8.54, "lower_mark_eV": -8.8, "upper_mark_eV": -8.0}, "O 2p": {"electrons_per_atom": 4.4, "centre_eV": -2.76, "lower_mark_eV": -8.5, "upper_mark_eV": -0.5}}, "shares_within_0.3_eV_of_the_valence_band_top_percent": {"O 2p": 87, "Ac 5f": 6, "Ac 6d": 3, "the rest": 4}, "shares_within_0.3_eV_of_the_conduction_band_bottom_percent": {"O 2p": 50, "N 2p": 39, "Ac 6d": 6, "Ac 5f": 2, "the rest": 3}, "shares_of_the_highest_filled_state_percent": {"O 2p": 91, "Ac 5f": 4, "Ac 6d": 1, "the rest": 3}, "shares_of_the_lowest_empty_state_percent": {"O 2p": 51, "N 2p": 39, "Ac 6d": 4, "Ac 5f": 3, "the rest": 3}}, "structure": {"origin_choice": 2, "cell": {"a": 4.211, "b": 4.837, "c": 8.225}, "sites": [["Ac", "2a", 0.25, 0.25, 0.136], ["N", "2a", 0.25, 0.25, 0.6274], ["O", "2a", 0.25, 0.25, 0.4783], ["O", "2b", 0.25, 0.75, 0.0267], ["O", "4e", 0.25, 0.0269, 0.706]], "relaxed_in": "r²SCAN", "starting_structure": "a calculated one, made by putting other elements into a structure from the Materials Project or the Crystallography Open Database and relaxing it with the learned potential PET-OMat"}, "ground_state": {"method": "r²SCAN", "program": "our DFT code", "energy_above_hull_meV_per_atom": 0, "magnetic_order": "none"}, "run_times": {"this_property": ["Our DFT code, r²SCAN single point with density of states (12 atoms, 90 k-points, 1,092-point k-mesh for the density of states): 21 s on 16 vCPUs (Intel Xeon)."]}}